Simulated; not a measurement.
{"formula": "Y2Co2Ga3", "space_group": "C2/m", "property": "magnetic ground state among collinear orders", "method": {"name": "r²SCAN", "program": "dft", "known_error": "On metals of V to Ni other than oxides and halides in our tests, it told rightly whether a magnet has a net moment or is an antiferromagnet in 82 of 96, made strong magnets' net moments 14% too large on average, and gave moments to 13 of 22 that have no magnetic order. Its competing phases and elements may have used any of our builds. Put on one zero, their energies agreed within 0.13 meV per atom in nine of ten, but about one magnetic run in fifty ended in another state."}, "notes": ["The moments are spins alone, and a site's is that within a sphere whose radius is about 0.4 of its atom's shortest bond.", "r²SCAN puts the magnetic metals Cr, Fe and Co too low in energy beside many of their compounds, so one that has been made can seem unstable, most of all where that element is among its competing phases.", "Plain r²SCAN's moments in the antiferromagnetic metals that we tested were about right where the measured ones are large, but 1 to 2 μB too high where those are about 2 μB or less. Plain r²SCAN also gives moments, small or large, to many metals that have no magnetic order."], "caution": "Some of these results are doubtful; see the notes after them.", "values": {"magnetic_order": "antiferromagnetic", "kind_of_order_is_decided_in_this_method": true, "net_moment_μB_per_formula_unit": 0.0, "site_moments_μB": {"Y": [0.03, -0.03], "Co": [0.96, -0.96]}, "list_of_orders": [{"order": "the ground state's order (spins opposed in all of the Co–Co pairs at 2.79 Å, all at 3.95 Å and none at 5.78 Å)", "energy_meV_per_magnetic_atom": -15.9}, {"order": "spins opposed in all of the Co–Co pairs at 2.79 Å, all at 3.95 Å and all at 5.78 Å", "energy_meV_per_magnetic_atom": -14.7}, {"order": "spins opposed in none of the Co–Co pairs at 2.79 Å, all at 3.95 Å and none at 5.78 Å (0.7 μB on Co)", "energy_meV_per_magnetic_atom": -4.6}, {"order": "spins opposed in all of the Co–Co pairs at 2.79 Å, none at 3.95 Å and all at 5.78 Å (0.6 μB on Co)", "energy_meV_per_magnetic_atom": -3.3}, {"order": "no moments", "energy_meV_per_magnetic_atom": 0}]}, "structure": {"cell": {"a": 10.046, "b": 3.954, "c": 6.904, "beta": 116.62}, "sites": [["Y", "4i", 0.3567, 0, 0.2281], ["Co", "4i", 0.3699, 0, 0.8037], ["Ga", "2a", 0, 0, 0], ["Ga", "4i", 0.1452, 0, 0.4453]], "relaxed_in": "r²SCAN", "starting_structure": "a calculated one from the Alexandria database"}, "ground_state": {"method": "r²SCAN", "program": "dft", "energy_above_hull_meV_per_atom": 97}, "notes_on_the_results": {"notes": ["By their coarse meshes of k-points, the list's energies can be several meV off.", "Spins are opposed in all of the Co–Co pairs at 2.80 Å and in all at 3.95 Å. The spins form (111) layers 1.0 to 1.9 Å apart, two up and two down.", "This is the lowest state found from 14 collinear starts. The list's distances and energies, per Co, are from rougher runs with fewer k-points, on the structure relaxed from parallel spins. With the two compared states relaxed and with the full k-points, this state lies 19.5 meV per Co below the state without moments. The list leaves out further states, from −2.1 up.", "In its magnetic order, a distortion strains the crystal by up to 0.2% and shifts atoms by up to 0.01 Å, which is averaged out in the structure that is given."]}}